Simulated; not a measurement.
{"formula": "K3GaS3", "space_group": "P2_1/c", "property": "band gap", "method": {"name": "HSE06, without phonons or spin–orbit coupling, but for the values that name the coupling", "program": "dft"}, "notes": ["HSE06's band edges were sought on its k-mesh, at points where the ground state's bands lie at or near their edges, and where its own levels pointed to a narrower gap. So a place that symmetry doesn't fix is usually taken from those bands, and is only rough.", "Coordinates of k are in the reciprocal axes of the conventional cell."], "values": {"band_gap_eV": 4.01, "gap_type": "indirect", "valence_top_at": "near k = (0.44, 0.02, −0.7)", "conduction_bottom_at": "Γ", "least_direct_gap_eV": 4.12, "least_direct_gap_at": "Γ", "band_gap_with_spin_orbit_eV": 4.01}, "structure": {"cell": {"a": 7.695, "b": 12.374, "c": 10.015, "beta": 127.35}, "sites": [["K", "4e", 0.1224, 0.1234, 0.4752], ["K", "4e", 0.1586, 0.093, 0.8909], ["K", "4e", 0.3625, 0.6864, 0.5746], ["Ga", "4e", 0.4359, 0.0618, 0.3357], ["S", "4e", 0.1535, 0.1786, 0.1894], ["S", "4e", 0.3448, 0.6075, 0.8767], ["S", "4e", 0.3725, 0.5504, 0.2652]], "relaxed_in": "r²SCAN+rVV10", "starting_structure": "a calculated one from the Materials Project"}, "ground_state": {"method": "r²SCAN+rVV10", "program": "dft", "energy_above_hull_meV_per_atom": 0, "band_gap_eV": 3.42, "magnetic_order": "none"}, "notes_on_the_results": {"notes": ["Spin–orbit coupling doesn't change the gap in r²SCAN on this structure, and so is taken not to change HSE06's."], "on_the_method": {"known_error": "In our tests on crystals other than halides to which it gave 4 to 6 eV, HSE06 missed 14 measured band gaps by 0.4 eV on average, nearly always too narrow, and 28 edges of absorption by as much, either way."}}, "run_times": {"this_property": ["HSE06 single point with band energies (28 atoms, 8 k-points, bands at 5 k-points): 49 s on 32 vCPUs (AMD EPYC).", "r²SCAN single point (28 atoms, 12 k-points): 22 s on 4 vCPUs (AMD EPYC).", "r²SCAN single point (28 atoms, 63 k-points): 36 s on 16 vCPUs (Intel Xeon).", "r²SCAN single point with band energies, 3 runs (28 atoms, 12 k-points): from 10 s (bands at 17 k-points) to 25 s (bands at 63 k-points) on 16 vCPUs (AMD EPYC), summing to 50 s.", "r²SCAN+SOC single point with band energies (28 atoms, 12 k-points, with a search for the band edges over many further k-points): 46 s on 16 vCPUs (AMD EPYC).", "Together these used 63 vCPU-minutes.", "Of these, the runs added for a study of the band edges with spin–orbit coupling (methods run: r²SCAN, r²SCAN+SOC) used 37 vCPU-minutes.", "A calculation may also rest on runs that weren't added for it."]}}